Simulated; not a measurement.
{"formula": "YO2", "space_group": "P-1", "property": "lattice thermal conductivity", "of": {"temperature_K": 300}, "method": {"name": "the phonons' Boltzmann equation with three-phonon, four-phonon and isotope scattering but none by spins, and wave-like tunnelling between branches, on forces from r²SCAN", "program": "The DFT code, phono3py 4.13 and FourPhonon 1.3, with our own scripts for the force constants", "known_error": "In our test of r²SCAN near 300 K on 44 crystals that are bonded in three dimensions, it lay typically 13% above single crystals' measured values and 50% above polycrystals', and one in ten was off by a factor of 2. None of those was a metal or a magnet, or held hydrogen."}, "notes": ["The conductivity is a mean over directions, for the perfect lattice as it is at 0 K, whether or not that survives to this temperature.", "The force constants were fitted to the forces in 158 randomly displaced supercells, with Born charges found by perturbation theory with PBEsol, on the crystal as relaxed in that.", "The forces are those of the ferromagnetic state that was calculated, at 0 K. Heat that the spins carry is left out, and so is their scattering of phonons. That scattering would lower the lattice's part, above all where the spins are disordered. In our test at 300 K, MnF₂, MnO and MnTe, and NiO and Fe₂O₃ with a U, came out at 0.7 to 1.4 times their measured conductivities, but Cr₂O₃ at 3.4 times.", "The strongest bonds set the cubic forces' share, which says little of a loosely held atom.", "The carriers' medians are weighted by the heat that each mode carries, and that of the free path needn't be the product of the other two. These medians follow whichever modes still carry the heat, so more scattering can raise them.", "Branches are counted from the lowest at each wavevector.", "The phonons' mesh has 1,215 wavevectors, and a listed mode's share of the heat is that of all its equivalent wavevectors together. The modes nearest Γ also stand for the longer waves that the mesh misses, so their shares, and those of the lowest frequencies, depend on the mesh.", "Tunnelling between branches is in the conductivity, and is left out of the shares of the heat and of the medians.", "An element's sites are numbered in the order in which the structure lists them.", "The heat capacity and the diffusivity too are the vibrations' alone.", "Wavevectors q are in the reciprocal axes of the conventional cell.", "The remaining notes are on the crystal's structure and ground state.", "Where the moments lie on non-metals, the gap in r²SCAN can be far narrower than a hybrid functional's.", "r²SCAN can choose the wrong magnetic order, or give one to a crystal that really has none."], "caution": "The crystal's structure or ground state is in some doubt; see the notes after the results.", "values": {"conductivity_W_per_m_K": 5.9, "conductivity_by_axis_W_per_m_K": {"a": 6.5, "b": 5.3, "c": 5.4}, "principal_conductivities_W_per_m_K": [5.0, 5.9, 6.9], "isotopically_pure_conductivity_W_per_m_K": 5.9, "conductivity_in_100_nm_grains_W_per_m_K": 4.1, "conductivity_by_axis_within_one_100_nm_grain_W_per_m_K": {"a": 4.9, "b": 3.5, "c": 3.6}, "frequency_below_which_heat_is_carried_in_100_nm_grains_cm-1": {"50%": 93, "90%": 255}, "percent_of_heat_by_the_lowest_three_branches_in_100_nm_grains": 59, "lattice_thermal_diffusivity_mm2_per_s": 2.4, "isochoric_heat_capacity_MJ_per_m3_K": 2.46, "heat_carriers": {"median_free_path_nm": 29, "median_speed_km_per_s": 3.3, "median_lifetime_ps": 7.4, "percent_of_heat_capacity_that_carries_half_the_heat": 0.85}, "frequency_below_which_heat_is_carried_cm-1": {"50%": 68, "90%": 187}, "percent_of_heat_by_frequency_cm-1": {"0 to 50": 33, "50 to 100": 35, "100 to 150": 15, "150 to 200": 8, "200 to 250": 2, "250 to 300": 1, "300 to 350": 1, "350 to 400": 2, "over 400": 4}, "percent_of_heat_by_branch": {"1": 21, "2": 29, "3": 21, "4": 7, "5": 4, "6": 4, "7 to 27": 14}, "modes_that_carry_the_most_heat": [{"branch": 3, "at": "q = (0, 0, 1/9)", "equivalent_wavevectors": 2, "frequency_cm-1": 43, "speed_km_per_s": 6.7, "lifetime_ps": 35, "percent_of_heat": 2.6}, {"branch": 3, "at": "q = (0, 1/9, 0)", "equivalent_wavevectors": 2, "frequency_cm-1": 52, "speed_km_per_s": 7.1, "lifetime_ps": 24, "percent_of_heat": 2.4}, {"branch": 3, "at": "q = (0, 1/9, −1/9)", "equivalent_wavevectors": 2, "frequency_cm-1": 51, "speed_km_per_s": 6.6, "lifetime_ps": 25, "percent_of_heat": 2.1}, {"branch": 2, "at": "q = (1/15, 0, 0)", "equivalent_wavevectors": 2, "frequency_cm-1": 25, "speed_km_per_s": 3.9, "lifetime_ps": 71, "percent_of_heat": 1.9}, {"branch": 3, "at": "q = (1/15, 0, 0)", "equivalent_wavevectors": 2, "frequency_cm-1": 41, "speed_km_per_s": 6.6, "lifetime_ps": 21, "percent_of_heat": 1.6}, {"branch": 2, "at": "q = (0, 0, 1/9)", "equivalent_wavevectors": 2, "frequency_cm-1": 26, "speed_km_per_s": 4.0, "lifetime_ps": 58, "percent_of_heat": 1.6}, {"branch": 2, "at": "q = (0, 1/9, −1/9)", "equivalent_wavevectors": 2, "frequency_cm-1": 30, "speed_km_per_s": 3.9, "lifetime_ps": 53, "percent_of_heat": 1.6}, {"branch": 2, "at": "q = (0, 1/9, 0)", "equivalent_wavevectors": 2, "frequency_cm-1": 27, "speed_km_per_s": 3.8, "lifetime_ps": 56, "percent_of_heat": 1.6}], "heat_capacity_weighted_anharmonic_linewidth_percent_of_frequency": 3.6, "cubic_forces_at_classical_thermal_displacements_percent_of_harmonic": 16, "four_phonon_percent_of_heat_carrying_phonons_scattering": 14, "tunnelling_percent_of_conductivity": 6}, "structure": {"cell": {"a": 3.718, "b": 5.601, "c": 6.576, "alpha": 112.44, "beta": 104.65, "gamma": 90.51}, "sites": [["Y", "1a", 0, 0, 0], ["Y", "2i", 0.3454, 0.4235, 0.7033], ["O", "2i", 0.1427, 0.9625, 0.4551], ["O", "2i", 0.1638, 0.376, 0.3205], ["O", "2i", 0.4921, 0.2261, 0.9476]], "relaxed_in": "r²SCAN", "starting_structure": "a calculated one from the Alexandria database"}, "ground_state": {"method": "r²SCAN", "program": "dft", "energy_above_hull_meV_per_atom": 72, "magnetic_order": "ferromagnetic", "kind_of_order_is_decided_in_this_method": false}, "notes_on_the_results": {"notes": ["The direction of the lowest principal value lies 29° from b.", "The conductivity would be 17% higher without four-phonon scattering, and unchanged in the relaxation-time approximation.", "Our own correction for the longest sound waves, which phono3py's mesh samples poorly, gives 13% of the conductivity.", "The grains' walls are taken to scatter every phonon. The conductivity in grains includes 0.37 W/(m K) of tunnelling, which was calculated again with the walls' scattering added to the modes' widths. The values by axis within one grain include tunnelling.", "Tunnelling isn't calculated again for the mean values without four-phonon scattering and with one isotope of each element, but is held at 0.37 W/(m K).", "By the fitted force constants, the lowest optical mode at Γ is 76 cm⁻¹, with 86% of its kinetic energy on O (86% on O1) and 14% on Y; and the lowest mode of the waves that double the cell, at q = (0, 1/2, 1/2), is 52 cm⁻¹, with 82% of its kinetic energy on Y (45% on Y2 and 36% on Y1) and 18% on O. A mode can be low because its atoms are heavy, so these shares needn't show which atom is held most loosely.", "A separate calculation of its harmonic spectrum, by frozen waves, found no imaginary mode at its own wavevectors.", "The remaining notes are on the crystal's structure and ground state.", "Another structure of this formula, one built by analogy with a form of NdO₂, in space group C2/m, lies 71 meV per atom below the crystal.", "The magnetic order is undecided, since the lowest states are too close to rank with confidence.", "The gap depends on the order: in r²SCAN and on the same k-points, another state, with opposed spins and no net moment, has a gap that is 0.13 eV wider."]}, "run_times": {"this_property": ["Drawing of randomly displaced supercells: 2 s on 4 vCPUs (Intel Xeon).", "r²SCAN single point, 162 runs (spin-polarised): from 6 s (27 atoms, 18 k-points) to 54 s (45 atoms, 18 k-points) on 16 vCPUs, summing to 37 min.", "PBEsol single point (9 atoms, 96 k-points, spin-polarised): 9 s on 4 vCPUs (AMD EPYC).", "PBEsol single point, 2 runs (9 atoms, 360 k-points, spin-polarised): 9 to 10 s each on 16 vCPUs (AMD EPYC).", "PBEsol relaxation (9 atoms, 200 k-points, spin-polarised, 7 steps): 11 s on 16 vCPUs (AMD EPYC).", "PBEsol single point with band energies, 3 runs (9 atoms, 360 k-points, spin-polarised): from 10 s (bands at 67 k-points) to 15 s (bands at 516 k-points) on 16 vCPUs (AMD EPYC), summing to 35 s.", "PBEsol DFPT permittivity and Born charges with their ground state (9 atoms, 360 k-points, further k-points of its own for the field's response, spin-polarised): 44 s on 16 vCPUs (AMD EPYC).", "phono3py and FourPhonon, phonon Boltzmann transport with three-phonon scattering and randomly sampled four-phonon processes, after a fit of force constants to given forces (9 atoms, 1,215 three-phonon q-points): 7.7 min on 16 vCPUs (AMD EPYC).", "Together these used 12 vCPU-hours."]}}